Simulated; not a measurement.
{"formula": "FeSb2S4", "space_group": "Pnma", "property": "sound speeds, the Debye temperature, and rough estimates of the thermal conductivity", "method": {"name": "Christoffel's equation for sound, starting from the crystal as relaxed in revPBE", "program": "dft", "run_in": "revPBE", "by_quantity": ["Debye temperature, longitudinal speed of sound, transverse speed of sound: revPBE, from the elastic constants"], "in_general": "The elastic constants, from strained cells in the ground state's own method, give the speeds and the Debye temperature. Cahill's model gives the conductivity of a glass, and Slack's formula a rough one for the crystal, with no scattering calculated and the anharmonicity guessed from Poisson's ratio. In our test on 51 measured crystals, with r²SCAN's elastic constants, Slack's was typically off by a factor of 2.6, either way. The ground state's own program gives the stresses. Our own scripts fit the elastic constants to them, and apply the published formulas."}, "values": {"longitudinal_sound_speed_of_a_polycrystal_in_km/s": 2.09, "shear_sound_speed_of_a_polycrystal_in_km/s": 1.6, "Debye_mean_of_the_sound_speeds_in_km/s": 1.63, "highest_sound_speed_in_any_direction_in_km/s": 3.16, "lowest_sound_speed_in_any_direction_in_km/s": 1.21, "acoustic_impedance_of_a_polycrystal_in_MRayl": 8.6, "Debye_temperature_from_the_elastic_constants_in_K": 166, "least_lattice_thermal_conductivity_at_300_K_by_Cahill's_model_in_W/(m_K)": 0.34, "lattice_thermal_conductivity_at_300_K_by_Slack's_formula_in_W/(m_K)": 3.5}, "structure": {"cell": {"a": 11.91, "b": 3.828, "c": 15.174}, "sites": [["Fe", "4c", 0.174, 0.25, 0.1776], ["Sb", "4c", 0.0617, 0.25, 0.6291], ["Sb", "4c", 0.3613, 0.25, 0.4546], ["S", "4c", 0.0499, 0.25, 0.2997], ["S", "4c", 0.2238, 0.25, 0.7321], ["S", "4c", 0.2601, 0.25, 0.0307], ["S", "4c", 0.4667, 0.25, 0.5961]], "relaxed_in": "revPBE", "starting_structure": "a measured one from the Crystallography Open Database"}, "notes_on_the_results": {"notes": ["Sound, from the elastic constants by the DFT code's revPBE: in a polycrystal 2.09 km/s lengthwise and 1.60 in shear, from a bulk modulus of 3.9 GPa, a shear modulus of 10.4 GPa and a density of 4.11 g/cm³. Its acoustic impedance is 8.6 MRayl.", "The three waves' speeds in km/s are 2.32, 1.71 and 1.68 along a; 3.15, 2.32 and 1.29 along b; 1.68, 1.30 and 1.29 along c. Over all directions they range from 1.21 to 3.16.", "Debye temperature: 166 K, from a mean speed of 1.63 km/s, which is over the single crystal's directions and weights the slowest waves most.", "Cahill's model gives 0.34 W/(m K) at 300 K for the conductivity that its lattice would have as a glass, which is roughly the least that it could have.", "Slack's formula gives 3.5 W/(m K) at 300 K, for 28 atoms in the primitive cell and a Grüneisen parameter of 0.46, which is only guessed from Poisson's ratio, −0.20. No scattering of phonons was calculated."]}, "run_times": {"this_calculation": ["revPBE relaxation in a fixed cell for the elastic constants, 8 runs (56 atoms, 72 k-points, spin-polarised): from 6.8 min (1 step) to 4.5 h (9 steps) on 16 vCPUs, summing to 13 h.", "revPBE relaxation in a fixed cell for the elastic constants (56 atoms, 72 k-points, spin-polarised, 11 steps): 25 min on 32 vCPUs (AMD EPYC).", "revPBE single point for the elastic constants (56 atoms, 72 k-points, spin-polarised): 8.3 min on 16 vCPUs (AMD EPYC).", "Together these used 229 vCPU-hours."]}}